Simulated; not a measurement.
{"material": "amorphous Ta₆₄Al₁₉Hf₁₇ oxide", "family": "amorphous high-κ oxides", "design": {"base": "Ta", "second": "Al", "second_percent": 19, "third": "Hf", "third_percent": 17, "fourth": null, "fourth_percent": 0, "nitrogen": 0}, "nominal_atomic_percent": {"Al": 5.89, "Hf": 5.27, "O": 68.99, "Ta": 19.84}, "method": "One cell of this glass, which learned potentials quenched from the melt and DFT then relaxed. One cell's values scatter about the glass's. Springs kept the hot anions from pairing. So fast a quench leaves more disorder than a real glass has, and the composition may really crystallise or unmix. VASP then calculated the cells in r²SCAN+rVV10 at one k-point, without spin. A cell counts as relaxed if no force is over 0.15 eV/Å. A learned potential proposes how the ions follow a strain or a field, and directions in which it slides are pinned. That can leave one cell's modulus a fifth too high. The moduli are Voigt's averages, an upper bound. Neighbours are counted within 1.32 times the cation's usual distance to its three nearest anions, and their means are over the cations. The mean bond length averages each kind of bond's median. The formation energy is from the elements' crystals and molecules, whose runs had their own cutoff and k-meshes, with no correction. The electrons' responses are plain r²SCAN's. The spectrum is of independent electrons on a finer mesh, with the empty bands raised by HSE06's shift. Tauc's line is fitted where α is 30,000 to 200,000 per cm, and no gap is given where it ends well below the cells' lowest transitions. The index is at 633 nm, from ε∞ in a finite field, with that spectrum's dispersion.", "check_against_measurements": {"summary": "Against measurements on dense films and bulk glasses of oxides and oxynitrides, this method's mean error, and its root-mean-square error in a change, were: density 1% low and 5% (45 cases); Young's modulus 18% low and 21% (29 cases); index 1% high and 3% (34 cases); dielectric constant κ 3% low and 37% (76 cases); Tauc gap 13% low and 23% (31 cases, and 1 with no value). Over amorphous materials of all sorts, they were 1% high and 2% for 50 bond lengths, and 1% high and 13% for 53 coordination numbers. No formation energy or thermal conductivity was compared.", "properties": {"density": {"bar": "met", "least_change_taken_as_resolved": "12%"}, "Young's modulus": {"bar": "missed, with an error in a change of 21% (23% among films), against a bar of 11% and 64% for predicting no change", "least_change_taken_as_resolved": "26%"}, "refractive index": {"bar": "missed, with an error in a change of 4.1% among films, against a bar of 3.5% and 19% for predicting no change", "least_change_taken_as_resolved": "7%"}, "dielectric constant κ": {"bar": "missed, with an error in a change of 37% (45% among films), against a bar of 15% and 90% for predicting no change", "least_change_taken_as_resolved": "57%"}, "Tauc gap": {"bar": "missed, with an error in a change of 23%, against a bar of 9% and 39% for predicting no change", "least_change_taken_as_resolved": "26%"}, "mean bond length": {"bar": "missed, with an error in a change of 2.7% among films, against a bar of 2% and 22% for predicting no change", "least_change_taken_as_resolved": "4%"}, "mean coordination number": {"bar": "missed, with an error in a change of 13% (15% among films), against a bar of 10% and 69% for predicting no change", "least_change_taken_as_resolved": "17%"}}}, "atoms_in_the_cell": {"Al": 6, "Hf": 6, "O": 71, "Ta": 20}, "density_g_per_cm3": 7.396, "youngs_modulus_gpa": 94.887, "mean_coordination": 5.812, "mean_bond_length_angstrom": 1.995, "formation_energy_ev_per_atom": -3.163, "static_dielectric_constant": 15.958, "refractive_index": 2.019, "tauc_gap_ev": 4.827, "bulk_modulus_gpa": 80.504, "shear_modulus_gpa": 36.396, "electronic_dielectric_constant": 3.933, "hse06_gap_between_levels_at_gamma_ev": 4.501, "failures": [], "structure_from_the_learned_potential": {"cubic_cell_side_angstrom": 11.084, "positions_angstrom": {"Al": [[9.603, 6.667, 3.311], [7.129, 8.276, 3.409], [6.566, 7.63, 6.619], [4.505, 7.679, 1.946], [10.188, 4.202, 4.445], [3.356, 3.744, 6.642]], "Hf": [[10.87, 4.959, 0.756], [4.749, 9.375, 4.887], [3.215, 0.544, 6.931], [2.676, 8.881, 8.428], [6.37, 2.785, 6.675], [8.104, 3.436, 10.135]], "O": [[7.764, 2.628, 8.206], [6.129, 2.745, 4.616], [1.82, 0.667, 2.582], [4.91, 7.384, 5.57], [10.828, 6.22, 7.442], [10.37, 5.197, 2.757], [0.871, 6.664, 0.97], [3.701, 9.663, 6.593], [8.637, 3.628, 3.76], [5.7, 1.503, 2.447], [10.688, 1.95, 2.17], [3.647, 11.055, 4.161], [3.93, 2.212, 5.9], [5.253, 1.341, 7.91], [6.431, 4.257, 2.119], [6.298, 9.197, 7.532], [1.75, 9.888, 10.262], [10.912, 10.634, 4.054], [1.985, 4.401, 7.439], [9.234, 10.441, 5.992], [10.609, 8.78, 7.178], [10.512, 1.012, 7.44], [1.827, 7.476, 9.675], [9.712, 10.66, 1.119], [3.211, 8.279, 0.974], [5.515, 8.726, 2.958], [9.997, 3.296, 10.934], [8.205, 9.663, 3.249], [4.361, 8.273, 9.441], [8.682, 10.136, 8.61], [9.837, 5.93, 5.098], [3.085, 8.642, 3.899], [8.692, 5.343, 0.513], [6.397, 4.964, 10.428], [3.298, 2.76, 3.232], [10.399, 8.165, 9.979], [3.676, 10.777, 8.861], [5.819, 6.659, 7.974], [6.198, 2.397, 10.317], [8.292, 7.169, 7.132], [9.714, 7.844, 1.869], [0.965, 9.288, 2.145], [8.133, 2.261, 1.152], [0.49, 5.146, 9.891], [1.439, 10.508, 7.808], [3.422, 5.547, 9.374], [2.291, 1.814, 8.212], [4.855, 3.917, 7.724], [8.855, 1.337, 9.889], [2.009, 7.352, 7.172], [7.58, 1.071, 6.442], [8.171, 1.058, 3.731], [5.852, 0.045, 4.95], [5.809, 7.121, 0.881], [0.466, 1.18, 10.637], [10.219, 8.094, 4.259], [1.477, 6.477, 4.732], [3.714, 4.875, 5.366], [4.006, 6.295, 2.941], [6.946, 8.722, 5.14], [1.144, 9.091, 5.402], [1.612, 0.462, 5.493], [7.209, 4.617, 6.491], [9.831, 3.728, 6.206], [6.1, 10.593, 10.226], [1.326, 3.793, 1.363], [7.612, 7.931, 9.741], [0.653, 3.343, 4.25], [3.428, 1.4, 10.715], [8.823, 4.834, 8.842], [7.734, 6.687, 2.943]], "Ta": [[10.089, 9.492, 2.57], [0.194, 7.359, 5.81], [5.161, 5.304, 8.99], [8.781, 0.876, 8.018], [8.968, 5.139, 7.012], [7.387, 2.654, 2.865], [3.402, 6.524, 4.654], [7.033, 5.741, 1.228], [7.746, 10.813, 4.901], [1.815, 10.267, 3.76], [4.62, 1.674, 3.916], [9.922, 1.425, 0.582], [1.464, 5.825, 8.521], [1.983, 0.664, 9.698], [1.392, 2.587, 2.753], [5.094, 1.067, 9.773], [1.497, 8.259, 0.366], [9.245, 8.319, 8.647], [6.074, 8.919, 9.322], [0.084, 10.54, 6.259]]}}, "structure_relaxed_by_dft": {"cubic_cell_side_angstrom": 11.036, "positions_angstrom": {"Al": [[9.525, 6.658, 3.287], [7.076, 8.202, 3.383], [6.531, 7.584, 6.623], [4.281, 7.548, 2.113], [10.165, 4.218, 4.429], [3.211, 3.427, 6.956]], "Hf": [[10.776, 4.962, 0.765], [4.73, 9.281, 4.805], [3.318, 0.452, 6.71], [2.738, 8.839, 8.333], [6.312, 2.81, 6.614], [8.087, 3.438, 10.069]], "O": [[7.776, 2.674, 8.104], [6.16, 2.746, 4.545], [1.968, 0.702, 2.543], [4.904, 7.334, 5.643], [10.76, 6.279, 7.423], [10.358, 5.213, 2.781], [0.758, 6.705, 0.904], [3.683, 9.504, 6.521], [8.666, 3.579, 3.7], [5.711, 1.415, 2.44], [10.764, 1.884, 2.066], [3.626, 0.034, 4.354], [4.102, 2.203, 5.888], [5.415, 1.254, 7.837], [6.352, 4.162, 2.149], [6.268, 9.148, 7.532], [1.865, 9.924, 10.181], [10.822, 10.6, 4.033], [1.821, 4.324, 7.477], [9.168, 10.426, 6.049], [10.63, 8.793, 7.195], [10.51, 1.029, 7.407], [1.74, 7.521, 9.526], [9.612, 10.62, 1.04], [3.104, 8.146, 0.981], [5.457, 8.612, 2.947], [9.997, 3.288, 10.835], [8.118, 9.608, 3.208], [4.333, 8.204, 9.423], [8.608, 10.102, 8.573], [9.724, 5.947, 5.085], [3.053, 8.743, 3.729], [8.62, 5.253, 0.558], [6.343, 4.91, 10.432], [3.337, 2.841, 3.221], [10.414, 8.349, 10.022], [3.727, 10.733, 8.699], [5.822, 6.611, 8.015], [6.238, 2.357, 10.253], [8.272, 7.194, 7.115], [9.621, 7.824, 1.841], [0.905, 9.331, 2.071], [8.155, 2.238, 1.109], [0.412, 5.184, 9.866], [1.52, 10.538, 7.717], [3.318, 5.523, 9.362], [2.534, 1.911, 7.933], [4.826, 3.81, 7.872], [8.831, 1.353, 9.78], [2.21, 7.205, 7.017], [7.579, 1.156, 6.309], [8.194, 1.001, 3.672], [5.839, 0.002, 4.948], [5.579, 6.932, 1.01], [0.479, 1.172, 10.415], [10.148, 8.093, 4.219], [1.384, 6.37, 4.739], [3.632, 4.711, 5.69], [3.868, 6.252, 3.261], [6.921, 8.661, 5.116], [1.149, 9.056, 5.372], [1.575, 0.506, 5.42], [7.122, 4.671, 6.433], [9.796, 3.76, 6.189], [6.062, 10.499, 10.234], [1.351, 3.859, 1.344], [7.632, 7.874, 9.766], [0.661, 3.328, 4.212], [3.412, 1.456, 10.503], [8.746, 4.905, 8.826], [7.681, 6.623, 2.935]], "Ta": [[9.996, 9.488, 2.511], [0.149, 7.357, 5.747], [5.08, 5.281, 9.032], [8.736, 0.896, 7.903], [8.881, 5.158, 6.983], [7.404, 2.591, 2.832], [3.309, 6.347, 5.026], [6.918, 5.651, 1.257], [7.712, 10.741, 4.872], [1.807, 10.28, 3.707], [4.622, 1.703, 3.896], [9.917, 1.417, 0.483], [1.406, 5.804, 8.491], [2.0, 0.687, 9.47], [1.437, 2.631, 2.707], [5.13, 1.039, 9.683], [1.414, 8.286, 0.302], [9.24, 8.326, 8.672], [6.066, 8.837, 9.321], [0.079, 10.524, 6.211]]}}, "run_times": ["melt and quench on the learned potential PET-MAD-S 1.6 (with VASP's single points, to correct its pressure), 6 runs (100 to 103 atoms): 7,349 to 7,965 s each on 4 vCPUs (AMD EPYC).", "r²SCAN+rVV10 relaxation in VASP, 6 runs (100 to 103 atoms): 754 to 2,781 s each on 16 vCPUs (AMD EPYC).", "r²SCAN response to a field in VASP, 4 runs (100 to 103 atoms): 1,223 to 2,346 s each on 16 vCPUs (AMD EPYC, Intel Xeon).", "r²SCAN+rVV10 force constants in VASP, 4 runs (100 to 103 atoms): 585 to 1,251 s each on 16 vCPUs (AMD EPYC, Intel Xeon).", "r²SCAN+rVV10 elastic constants in VASP, 6 runs (100 to 103 atoms): 920 to 1,562 s each on 16 vCPUs (AMD EPYC, Intel Xeon).", "HSE06 levels in VASP, 4 runs (100 to 103 atoms): 149 to 267 s each on 16 vCPUs (AMD EPYC, Intel Xeon).", "r²SCAN optical spectrum in VASP, 4 runs (100 to 103 atoms): 781 to 1,202 s each on 16 vCPUs (AMD EPYC)."]}